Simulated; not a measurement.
{"formula": "SrCu2SnSe4", "space_group": "I222", "property": "second-order optical susceptibility", "method": {"name": "r²SCAN perturbation theory to third order, for the electrons at low frequency with the ions held, on the structure from r²SCAN+rVV10", "program": "The DFT code, with our own scripts for the figures over directions", "known_error": "The error of these figures isn't known, since our tests against measurement counted no such run."}, "notes": ["The response has local fields but no excitons, and keeps r²SCAN's own gap, which is about 0.4 eV on its k-mesh, though a mesh can miss the band edges.", "Copper's filled 3d levels lie too high in r²SCAN, which often makes the gap far too narrow, so the electrons' response may be several times too large.", "The values leave out spin–orbit coupling.", "The remaining notes are on the crystal's structure and ground state.", "r²SCAN+rVV10 puts Cu's and Ag's filled d levels too high, so such a compound's gap is typically 0.6 to 1.1 eV too narrow, and can close."], "caution": "Some of these results are doubtful; see the notes after them.", "values": {"powder_d_pm_per_V": null, "largest_d_with_pump_and_harmonic_polarised_alike_pm_per_V": null}, "structure": {"cell": {"a": 6.676, "b": 7.418, "c": 8.048}, "sites": [["Sr", "2a", 0, 0, 0], ["Cu", "4j", 0, 0.5, 0.1625], ["Sn", "2c", 0, 0, 0.5], ["Se", "8k", 0.2273, 0.1907, 0.3167]], "relaxed_in": "r²SCAN+rVV10", "starting_structure": "a calculated one from the Alexandria database"}, "ground_state": {"method": "r²SCAN+rVV10", "program": "dft", "energy_above_hull_meV_per_atom": 80, "magnetic_order": "none"}, "notes_on_the_results": {"notes": ["This run failed a check, so its figures are only in these notes, as calculated, and aren't given as values. In r²SCAN+rVV10 the least direct gap is only 0.38 eV, under our limit of 0.7 eV, below which a response of third order depends strongly on the gap, and may not be converged.", "d = χ⁽²⁾/2 in pm/V, with x, y and z along a, b and c: d₁₄ = −73.0, and symmetry gives the rest.", "Kurtz and Perry's root mean square over orientations, as for a powder, is 61.7 pm/V. With the pump and its harmonic polarised alike, d reaches 84.3 pm/V, at θ = 55° from z and φ = 45° from x.", "The electrons' refractive index at low frequency is 3.074 for light polarised along a, 2.751 along b and 2.661 along c. Miller's ratio, the powder's d over the cube of the mean susceptibility of 7.03, is 0.177 pm/V. The run bounds its own numerical error at 0.46 pm/V in an entry of d.", "A vibration at Γ is imaginary, at 35i cm⁻¹, so in r²SCAN+rVV10 the crystal would distort, unless zero-point motion or heat holds it. The values are for the structure as it stands."]}, "run_times": {"this_property": ["r²SCAN DFPT Raman tensors and χ⁽²⁾ with their ground state (8 atoms, 4×4×4 k-mesh, 7×7×7 k-mesh for the density and further k-points of its own for the field's response): 6.1 min on 16 vCPUs (Intel Xeon)."]}}